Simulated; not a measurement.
{"series": "Capture at the levels of N_O in rutile SnO₂", "what_changes": "the charge", "about": "These values are gathered from the members' own records, and the series may have further members that aren't given here. A pair of members is compared in the methods that have both. The methods disagree on it if two put it in opposite orders, each by more than any stated margin, and it's otherwise too close to tell if one is within that margin. Signs are counted likewise. A percentage is null where the mean size is within the margin. Agreement between methods doesn't show that they're right.", "quantities": [{"quantity": "the level above the valence band, in eV", "methods_and_checks": ["DFT, in supercells of 120 to 224 sites, with the screened hybrid HSE06, r²SCAN with 1/ε∞ of exact exchange (DD-r²SCAN), the middle-range hybrid HISS and plain r²SCAN. Each has its own band edges and its own curves, along the line between the two charges' minima. A small v is a vacancy. HSE06's levels passed their lab check, missing 55 measured ones, mostly in Si, Ge and GaN, by 0.13 eV on average (10% of the gap), while HISS's and r²SCAN's failed it. HSE06's differences within a host missed by 0.14 eV, nearly their own mean size, its only three in oxides were about 0.4 eV too shallow, and no gate oxide or silicon nitride was checked."], "members": [{"member": "(+5/+4)", "note": "Its own record has further notes. In N_O(+5), N has left its site. In N_O(+4), N has left its site. It's outside the gap in r²SCAN. The search for starts, in HSE06 or r²SCAN, met a state well under its own lowest N_O(+5), at this charge or another, in which the host had rearranged further or another defect had formed. That state wasn't taken as a start. The search for starts, in HSE06 or r²SCAN, met a state well under its own lowest N_O(+4), at this charge or another, in which the host had rearranged further or another defect had formed. That state wasn't taken as a start.", "HSE06": 0.33, "DD-r²SCAN": 0.66, "HISS": 0.79}, {"member": "(+3/+2)", "note": "+3 is never the stable charge. +2 is never the stable charge. Its own record has further notes. In N_O(+3), N has left its site. In N_O(+2), N has left its site. It's outside the gap in r²SCAN.", "HSE06": 0.75, "DD-r²SCAN": 1.3, "HISS": 1.34}, {"member": "(+1/0)", "note": "+1 is never the stable charge. It's outside the gap in r²SCAN.", "HSE06": 0.32, "DD-r²SCAN": 0.91, "HISS": 0.95}, {"member": "(0/-1)", "HSE06": 2.48, "DD-r²SCAN": 3.22, "HISS": 3.26, "r²SCAN": 1.65}]}, {"quantity": "the mean of the two charges' relaxation energies, in eV", "methods_and_checks": ["DFT, in supercells of 120 to 224 sites, with the screened hybrid HSE06, r²SCAN with 1/ε∞ of exact exchange (DD-r²SCAN), the middle-range hybrid HISS and plain r²SCAN. Each has its own band edges and its own curves, along the line between the two charges' minima. A small v is a vacancy. These missed their lab check: 20 in HSE06, mostly in GaN, were too large by 0.17 eV on average (53% of their mean), as an offset and not a factor, though changes within a host were good to 28%."], "members": [{"member": "(+5/+4)", "note": "Its own record has further notes. In N_O(+5), N has left its site. In N_O(+4), N has left its site. r²SCAN's rests on an extended curve.", "HSE06": 1.58, "DD-r²SCAN": 1.66, "HISS": 1.74, "r²SCAN": 1.33}, {"member": "(+3/+2)", "note": "+3 is never the stable charge. +2 is never the stable charge. Its own record has further notes. In N_O(+3), N has left its site. In N_O(+2), N has left its site. r²SCAN's rests on an extended curve.", "HSE06": 1.5, "DD-r²SCAN": 1.64, "HISS": 1.72, "r²SCAN": 1.36}, {"member": "(+1/0)", "note": "+1 is never the stable charge. HSE06's rests on an extended curve.", "HSE06": 1.12, "DD-r²SCAN": 1.26, "HISS": 1.41}, {"member": "(0/-1)", "HSE06": 1.03, "DD-r²SCAN": 1.07, "HISS": 1.11, "r²SCAN": 0.96}], "agreement": {"margin": 0.03, "all methods": {"on_each_member's_sign": {"disagree": 0}, "on_each_pair's_order": {"disagree": 0}}, "DD-r²SCAN against HSE06": {"on_each_member's_sign": {"disagree": 0}, "on_each_pair's_order": {"disagree": 0}, "mean_absolute_difference_as_percent_of_the_mean_size": 7.6, "mean_absolute_difference_in_changes_between_members_as_percent_of_their_mean_size": 17.7}, "HISS against HSE06": {"on_each_member's_sign": {"disagree": 0}, "on_each_pair's_order": {"disagree": 0}, "mean_difference": 0.187, "mean_absolute_difference_as_percent_of_the_mean_size": 14.3, "mean_absolute_difference_in_changes_between_members_as_percent_of_their_mean_size": 34.0}, "r²SCAN against HSE06": {"on_each_member's_sign": {"disagree": 0}, "on_each_pair's_order": {"disagree": 0}, "mean_difference": -0.153, "mean_absolute_difference_as_percent_of_the_mean_size": 11.2, "mean_absolute_difference_in_changes_between_members_as_percent_of_their_mean_size": 32.7}}}, {"quantity": "the classical barrier to capturing an electron, in eV, where the level is in the gap and the curves give one under 2.5", "methods_and_checks": ["DFT, in supercells of 120 to 224 sites, with the screened hybrid HSE06, r²SCAN with 1/ε∞ of exact exchange (DD-r²SCAN), the middle-range hybrid HISS and plain r²SCAN. Each has its own band edges and its own curves, along the line between the two charges' minima. A small v is a vacancy. These missed their lab check: half of 16 in HSE06 were 0.12 to 2.3 eV where the measured activation energy is under 0.09, so a high one doesn't show that the real capture is slow."], "members": [{"member": "(+5/+4)", "note": "Its own record has further notes. In N_O(+5), N has left its site. In N_O(+4), N has left its site. HSE06's, DD-r²SCAN's and HISS's rest on an extended curve."}, {"member": "(+3/+2)", "note": "+3 is never the stable charge. +2 is never the stable charge. Its own record has further notes. In N_O(+3), N has left its site. In N_O(+2), N has left its site. HSE06's and DD-r²SCAN's rest on an extended curve.", "HSE06": 0.04}, {"member": "(+1/0)", "note": "+1 is never the stable charge. HSE06's rests on an extended curve."}, {"member": "(0/-1)", "DD-r²SCAN": 0.02, "HISS": 0.02}]}, {"quantity": "the classical barrier to capturing a hole, in eV, where the level is in the gap and the curves give one under 2.5", "methods_and_checks": ["DFT, in supercells of 120 to 224 sites, with the screened hybrid HSE06, r²SCAN with 1/ε∞ of exact exchange (DD-r²SCAN), the middle-range hybrid HISS and plain r²SCAN. Each has its own band edges and its own curves, along the line between the two charges' minima. A small v is a vacancy. These missed their lab check: half of 16 in HSE06 were 0.12 to 2.3 eV where the measured activation energy is under 0.09, so a high one doesn't show that the real capture is slow."], "members": [{"member": "(+5/+4)", "note": "Its own record has further notes. In N_O(+5), N has left its site. In N_O(+4), N has left its site."}, {"member": "(+3/+2)", "note": "+3 is never the stable charge. +2 is never the stable charge. Its own record has further notes. In N_O(+3), N has left its site. In N_O(+2), N has left its site.", "HSE06": 0.09, "DD-r²SCAN": 0.01, "HISS": 0.02}, {"member": "(+1/0)", "note": "+1 is never the stable charge.", "DD-r²SCAN": 0.01, "HISS": 0.02}, {"member": "(0/-1)", "note": "r²SCAN's rests on an extended curve."}]}]}